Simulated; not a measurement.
{"formula": "Nb2CS2", "space_group": "P-3m1", "property": "band gap", "method": {"name": "HSE06, without phonons or spin–orbit coupling", "program": "dft", "known_error": "In our tests HSE06 closed several narrow gaps, of up to 0.3 eV, and an optical one of 0.75 eV. A zero can also be false where the real crystal has a lower symmetry."}, "notes": ["The calculation keeps the crystal's symmetry, so it could miss a gap that needs orbitals or charges to order, or atoms to pair."], "values": {"band_gap_eV": 0.0}, "measured": ["Measured on Nb2CS2 (MXene): band gap 0 eV (a metal, no gap)."], "structure": {"cell": {"a": 3.279, "c": 8.64}, "sites": [["Nb", "2d", "1/3", "2/3", 0.1379], ["C", "1a", 0, 0, 0], ["S", "2d", "1/3", "2/3", 0.6746]], "relaxed_in": "r²SCAN+rVV10", "starting_structure": "a measured one from the Crystallography Open Database"}, "ground_state": {"method": "r²SCAN+rVV10", "program": "dft", "energy_above_hull_meV_per_atom": 36, "band_gap_eV": 0.0, "magnetic_order": "none"}, "run_times": {"this_property": ["HSE06 single point with band energies (5 atoms, 243 k-points, bands at 5 k-points): 41 s on 16 vCPUs (AMD EPYC).", "HSE06 single point (5 atoms, 243 k-points): 11 s on 16 vCPUs (Intel Xeon).", "Together these used 14 vCPU-minutes."]}}